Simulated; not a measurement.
{"material": "amorphous SiO₂/largely crystalline HfO₂ with an oxide layer of 75% Dy and 25% Y", "family": "dipole layers between amorphous silica and largely crystalline hafnia", "design": {"dopant": "Y", "codopant": "Dy", "share": 75}, "added_cations_1e14_per_cm2": {"Dy": 5.44, "Y": 1.81}, "method": "Learned potentials made this structure. NEP89 quenched the two films, and PET-MAD relaxed them, and then, with every mass set to 25 u, melted the middle of the stack at 5000 K, held it at 3200 K for 4.5 ps, cooled it to 1400 K in 9 ps and then to 100 K, and relaxed it. r²SCAN in our DFT code at 500 eV (PAW, Γ point, dipole correction) then relaxed it for up to 12 steps, towards 0.12 eV/Å. Atoms tagged 0 stayed where the potentials put them, and those tagged 2 moved as one body. The undoped stacks' and crystalline oxides' values were calculated beforehand in our DFT code, with the same PAW files. A threshold shift is the vacuum step of a blank, which is the same stack with a layer of HfO₂, less this stack's. The learned potential is poor for open 4f shells, so it melted Y in place of Dy, and only the DFT relaxation tells the two apart. There Dy is trivalent, with its 4f electrons held in the core, so their levels are left out of the gap.", "check_against_measurements": "This method missed its check: for six elements, differences between mean shifts were 0.32 V off, where 0.25 was allowed and predicting no change gives 0.44. That supports a large change's direction, and not its size. The other quantities are unchecked. Measured with Dy alone, in other stacks: about −0.25 V from a 1 nm cap, of which an unknown share reached the interface (Van Elshocht et al., Journal of Vacuum Science and Technology B 27, 209, 2009). Measured with Y alone, in other stacks: −0.14 V for 0.1 nm of its oxide, and −0.22 V for 0.7 nm (Zheng et al., IEEE Transactions on Electron Devices, 2022).", "limits": "There is no silicon channel, gate metal or fixed charge, and the layer was put at the interface by hand. The potentials have no explicit long-range electrostatics. PET-MAD's energies favour large dipoles more than r²SCAN's do, so it probably exaggerates differences between layers. The slab's free faces can set its gap. The melt's height is fixed by an assumed volume for each oxide, which the added thickness mostly repeats.", "note": "This is one small glass. Its step scatters from glass to glass by 0.6 to 1.2 V, depending on the layer, so only the mean of many is a prediction. A state's shares are as our DFT code divides it among the atoms, and another division would give other shares.", "caution": "Some of these results are doubtful; see the notes after them.", "zero_of_the_shifts": "The blank only adds HfO₂ to HfO₂, which should shift nothing, yet its vacuum step lies 0.26 ± 0.05 V from that of the stack with no layer, for an unknown cause. So the zero of these shifts is unsure by about that much, and those from the blank were mostly more negative than the measured ones.", "threshold_shift_of_all_cells_V": {"mean": -0.321, "standard_error": 0.068, "cells": 128, "mean_from_the_stack_with_no_layer": -0.056}, "r2SCAN": {"vacuum_step_hafnia_less_silica_eV": -2.361, "slab_gap_eV": 3.351, "highest_filled_state_shares": {"Si": 0.03, "O": 0.95, "Hf": 0.0, "Dy": 0.01, "Y": 0.0}, "lowest_empty_state_shares": {"Si": 0.0, "O": 0.4, "Hf": 0.6, "Dy": 0.0, "Y": 0.0}, "threshold_shift_V": 0.448, "largest_force_left_eV_per_angstrom": 0.109, "dopants": {"Dy": {"effective_coordination_number": 5.62, "oxygen_bond_angstrom": 2.299, "share_of_its_oxygens_on_Si": 0.6, "share_of_its_oxygens_on_Hf": 0.52}, "Y": {"effective_coordination_number": 6.75, "oxygen_bond_angstrom": 2.334, "share_of_its_oxygens_on_Si": 0.13, "share_of_its_oxygens_on_Hf": 0.8}}, "Si_O_Si_bridges": 40, "oxygens_on_one_Si": 16, "O_O_bonds": 0}, "structure_from_the_learned_potentials": {"cell_angstrom": [10.5, 10.5, 29.0], "elements": "Si Si O O O O Si Si O Si Si Si O O Si O O O O O Si Si Si O Si Si O O Si Si O Si O O O O O Si Si O O O O O O O O O O O Si O Si O O O Si O O O Si O O O O O O O O Si Si O O O O O O O O Hf Hf O Hf Hf O O Hf O O Hf Hf O O O Hf O O O O O O O Hf O O Hf Hf Hf Hf O O Hf Hf O O O Hf Hf O O O O O O Hf O O Hf Hf O O O O Hf O O Hf O O O Hf O Hf O O Dy Dy O O Y Dy O Dy Y O O Dy O O O O Dy O O", "tags": "01010001011101111101010101100000111011110001101110110101101000011001101012222211222222211221121212121111111222211221222111212212121221111122111111111111111111111111", "positions_angstrom": [[0.085, 1.847, 6.162], [1.044, 8.146, 9.182], [5.733, 1.923, 8.825], [2.328, 1.911, 13.892], [9.48, 2.924, 5.531], [9.494, 8.159, 6.102], [8.336, 3.964, 6.158], [2.723, 2.046, 12.361], [6.788, 7.422, 5.872], [4.456, 4.08, 15.75], [6.851, 1.542, 9.978], [2.268, 9.496, 11.797], [6.843, 3.628, 5.583], [3.601, 5.609, 11.213], [4.276, 7.113, 11.116], [4.14, 2.901, 12.127], [7.032, 8.677, 13.689], [10.399, 0.377, 18.695], [8.656, 5.58, 6.054], [1.538, 6.569, 15.292], [0.212, 9.227, 6.453], [9.294, 4.444, 10.998], [4.4, 2.756, 8.43], [9.66, 1.049, 13.846], [8.275, 7.118, 6.534], [8.821, 6.896, 9.566], [2.749, 0.562, 11.593], [4.267, 8.167, 5.091], [3.259, 9.254, 5.841], [3.869, 7.798, 8.209], [1.657, 8.867, 5.73], [5.261, 3.991, 5.844], [6.517, 4.168, 13.36], [8.32, 5.434, 10.07], [6.504, 2.766, 10.99], [4.216, 2.88, 5.219], [3.404, 8.29, 11.836], [7.054, 2.971, 12.487], [6.59, 7.172, 13.229], [3.638, 3.523, 9.601], [1.594, 2.156, 5.613], [10.28, 0.24, 5.966], [2.362, 7.375, 8.637], [4.662, 7.658, 9.626], [1.306, 9.007, 10.545], [8.092, 7.309, 8.154], [8.336, 1.634, 9.275], [4.623, 5.39, 16.793], [8.629, 3.434, 12.071], [3.715, 9.208, 7.412], [9.854, 2.232, 14.898], [8.708, 7.788, 10.989], [5.203, 6.975, 5.77], [10.064, 3.827, 14.487], [8.313, 3.641, 7.739], [7.019, 1.571, 13.4], [9.304, 6.936, 12.313], [0.012, 2.103, 7.764], [10.426, 6.98, 9.299], [4.516, 6.73, 7.21], [3.172, 1.799, 5.89], [5.078, 5.465, 5.145], [3.427, 1.845, 7.501], [10.133, 5.61, 11.836], [10.028, 3.583, 9.837], [3.462, 0.288, 5.334], [4.916, 3.97, 7.457], [5.961, 6.646, 14.644], [7.01, 0.201, 10.855], [9.313, 2.744, 8.632], [3.369, 3.979, 11.122], [0.502, 9.185, 8.072], [7.816, 2.557, 20.175], [4.233, 4.307, 22.096], [1.757, 2.551, 23.854], [4.566, 6.056, 23.908], [9.815, 2.549, 23.909], [1.757, 6.054, 23.855], [5.368, 8.077, 16.85], [9.384, 6.107, 18.181], [3.123, 9.553, 22.381], [7.006, 9.555, 23.853], [5.711, 7.802, 23.483], [0.459, 4.298, 23.484], [4.233, 0.804, 22.097], [1.705, 7.804, 21.895], [0.458, 7.8, 23.482], [2.733, 9.011, 15.653], [7.851, 9.727, 16.022], [0.461, 0.799, 23.484], [8.374, 9.552, 22.381], [0.126, 4.634, 17.561], [5.174, 3.939, 19.067], [9.485, 0.801, 22.096], [3.849, 2.534, 18.383], [6.956, 7.8, 21.895], [0.312, 6.01, 19.815], [1.757, 9.552, 23.854], [2.58, 0.902, 18.073], [7.007, 6.055, 23.855], [5.233, 1.234, 18.892], [2.413, 9.544, 20.108], [6.955, 4.43, 19.776], [8.514, 6.386, 16.17], [7.924, 0.785, 18.012], [1.591, 7.684, 19.659], [1.358, 4.34, 19.807], [3.122, 6.056, 22.381], [5.708, 0.802, 23.483], [4.565, 9.552, 23.908], [7.003, 2.552, 23.853], [0.904, 8.395, 14.78], [9.322, 9.598, 17.614], [9.816, 6.05, 23.906], [1.706, 4.303, 21.898], [2.847, 2.505, 20.211], [8.372, 2.55, 22.382], [8.373, 6.05, 22.381], [4.563, 2.556, 23.909], [8.207, 9.56, 20.271], [2.688, 4.364, 18.351], [9.967, 7.966, 13.324], [9.483, 4.298, 22.097], [0.294, 2.682, 19.737], [3.123, 2.555, 22.381], [6.955, 0.802, 21.897], [0.508, 2.069, 16.098], [5.708, 4.304, 23.484], [6.924, 0.667, 19.735], [6.953, 4.304, 21.898], [8.236, 6.107, 20.158], [1.706, 0.805, 21.896], [9.484, 7.801, 22.094], [6.998, 7.913, 19.81], [7.963, 7.943, 18.022], [3.032, 7.519, 18.223], [7.12, 7.91, 15.977], [2.845, 6.035, 20.315], [4.234, 7.804, 22.094], [9.815, 9.55, 23.908], [1.458, 0.893, 19.765], [0.02, 8.008, 18.389], [4.123, 5.825, 18.685], [5.754, 6.308, 19.694], [4.66, 0.499, 16.259], [6.627, 1.179, 15.697], [1.398, 4.344, 15.612], [5.657, 7.04, 11.95], [5.695, 9.358, 19.557], [4.199, 9.633, 17.938], [2.461, 0.77, 15.669], [5.904, 3.374, 15.79], [3.791, 7.05, 15.493], [9.425, 2.543, 17.982], [0.038, 9.577, 16.072], [8.478, 2.479, 15.842], [7.829, 4.58, 14.99], [3.379, 2.973, 16.376], [1.911, 3.292, 11.565], [3.532, 4.839, 14.665], [7.982, 6.318, 13.078], [8.178, 10.334, 12.636], [8.086, 4.435, 18.155], [1.617, 9.48, 13.255]]}, "structure_after_r2SCAN": {"cell_angstrom": [10.5, 10.5, 29.0], "elements": "Si Si O O O O Si Si O Si Si Si O O Si O O O O O Si Si Si O Si Si O O Si Si O Si O O O O O Si Si O O O O O O O O O O O Si O Si O O O Si O O O Si O O O O O O O O Si Si O O O O O O O O Hf Hf O Hf Hf O O Hf O O Hf Hf O O O Hf O O O O O O O Hf O O Hf Hf Hf Hf O O Hf Hf O O O Hf Hf O O O O O O Hf O O Hf Hf O O O O Hf O O Hf O O O Hf O Hf O O Dy Dy O O Y Dy O Dy Y O O Dy O O O O Dy O O", "tags": "01010001011101111101010101100000111011110001101110110101101000011001101012222211222222211221121212121111111222211221222111212212121221111122111111111111111111111111", "positions_angstrom": [[0.085, 1.847, 6.162], [1.029, 8.123, 9.16], [5.733, 1.923, 8.825], [1.963, 2.039, 13.679], [9.48, 2.924, 5.531], [9.494, 8.159, 6.102], [8.336, 3.964, 6.158], [2.542, 2.107, 12.218], [6.788, 7.422, 5.872], [4.03, 4.388, 15.492], [6.835, 1.61, 9.997], [2.198, 9.519, 11.776], [6.843, 3.628, 5.583], [3.41, 5.671, 11.127], [4.158, 7.133, 11.085], [3.966, 2.98, 12.12], [6.749, 8.726, 13.564], [9.817, 0.767, 18.485], [8.656, 5.58, 6.054], [1.243, 6.825, 15.264], [0.212, 9.227, 6.453], [9.253, 4.485, 10.983], [4.4, 2.756, 8.43], [9.453, 1.365, 13.835], [8.275, 7.118, 6.534], [8.803, 6.892, 9.545], [2.669, 0.58, 11.541], [4.267, 8.167, 5.091], [3.259, 9.254, 5.841], [3.869, 7.798, 8.209], [1.657, 8.867, 5.73], [5.261, 3.991, 5.844], [6.409, 4.318, 13.279], [8.275, 5.441, 10.046], [6.422, 2.872, 10.946], [4.216, 2.88, 5.219], [3.361, 8.311, 11.928], [6.963, 3.11, 12.439], [6.446, 7.18, 13.128], [3.657, 3.568, 9.574], [1.594, 2.156, 5.613], [10.28, 0.24, 5.966], [2.362, 7.375, 8.637], [4.609, 7.745, 9.649], [1.295, 8.965, 10.533], [8.092, 7.309, 8.154], [8.326, 1.663, 9.309], [4.075, 5.732, 16.528], [8.552, 3.483, 12.04], [3.715, 9.208, 7.412], [9.509, 2.576, 14.861], [8.62, 7.808, 10.919], [5.203, 6.975, 5.77], [9.688, 4.187, 14.512], [8.313, 3.641, 7.739], [6.794, 1.733, 13.378], [9.184, 7.019, 12.267], [0.012, 2.103, 7.764], [10.414, 6.959, 9.299], [4.516, 6.73, 7.21], [3.172, 1.799, 5.89], [5.078, 5.465, 5.145], [3.427, 1.845, 7.501], [10.043, 5.689, 11.844], [10.002, 3.618, 9.834], [3.462, 0.288, 5.334], [4.916, 3.97, 7.457], [5.794, 6.686, 14.554], [6.978, 0.311, 10.942], [9.313, 2.744, 8.632], [3.251, 4.034, 11.047], [0.502, 9.185, 8.072], [7.244, 2.923, 19.89], [3.593, 4.668, 21.851], [1.116, 2.913, 23.608], [3.926, 6.418, 23.662], [9.175, 2.91, 23.663], [1.117, 6.415, 23.609], [4.92, 8.38, 16.475], [8.833, 6.498, 18.072], [2.483, 9.914, 22.135], [6.365, 9.916, 23.607], [5.07, 8.164, 23.237], [-0.181, 4.66, 23.238], [3.593, 1.166, 21.851], [1.065, 8.165, 21.65], [-0.182, 8.161, 23.237], [2.362, 9.266, 15.631], [7.484, 10.054, 15.694], [-0.179, 1.161, 23.238], [7.734, 9.914, 22.135], [-0.449, 4.921, 17.598], [4.544, 4.305, 18.865], [8.845, 1.162, 21.85], [3.296, 2.856, 18.122], [6.316, 8.161, 21.65], [-0.262, 6.407, 19.68], [1.116, 9.913, 23.608], [2.057, 1.21, 17.86], [6.367, 6.416, 23.61], [4.706, 1.626, 18.632], [1.811, 9.906, 19.945], [6.338, 4.802, 19.5], [8.244, 6.805, 16.044], [7.336, 1.075, 17.761], [1.046, 8.046, 19.457], [0.754, 4.7, 19.51], [2.482, 6.417, 22.136], [5.068, 1.164, 23.238], [3.925, 9.914, 23.662], [6.363, 2.913, 23.607], [0.581, 8.614, 14.751], [8.851, 9.954, 17.362], [9.176, 6.412, 23.66], [1.065, 4.664, 21.652], [2.267, 2.886, 19.945], [7.732, 2.911, 22.136], [7.733, 6.412, 22.135], [3.923, 2.917, 23.663], [7.605, 9.909, 20.056], [2.075, 4.711, 17.998], [9.738, 8.144, 13.26], [8.843, 4.66, 21.851], [-0.277, 3.013, 19.621], [2.483, 2.916, 22.135], [6.315, 1.163, 21.651], [0.142, 2.433, 16.067], [5.068, 4.665, 23.239], [6.338, 1.002, 19.484], [6.313, 4.665, 21.652], [7.636, 6.461, 19.927], [1.066, 1.166, 21.65], [8.844, 8.163, 21.848], [6.396, 8.285, 19.56], [7.43, 8.339, 17.819], [2.513, 7.904, 18.085], [6.742, 8.214, 15.755], [2.256, 6.328, 20.061], [3.594, 8.166, 21.849], [9.175, 9.911, 23.662], [0.909, 1.254, 19.527], [-0.517, 8.368, 18.187], [3.52, 6.167, 18.404], [5.18, 6.671, 19.371], [4.155, 0.853, 16.018], [6.171, 1.506, 15.565], [1.019, 4.667, 15.677], [5.553, 6.929, 11.858], [5.117, 9.716, 19.256], [3.655, 9.894, 17.557], [1.917, 1.024, 15.477], [5.473, 3.694, 15.671], [3.484, 7.319, 15.045], [8.812, 2.876, 17.923], [-0.298, 9.928, 15.931], [8.09, 2.756, 15.751], [7.466, 4.875, 15.038], [2.925, 3.306, 16.114], [1.786, 3.313, 11.338], [3.192, 5.122, 14.335], [7.876, 6.412, 13.054], [8.0, 10.491, 12.785], [7.444, 4.844, 17.858], [1.475, 9.517, 13.202]]}, "notes_on_the_results": {"known_limit": "Where our DFT code holds a lanthanide's 4f shell in the core, it uses pslibrary's PAW files with an added f projector. That projector was set by agreement with VASP, so a repeat in VASP isn't wholly independent. "}, "run_times": ["melt and quench of 2 cells with the learned potential PET-MAD, 64 runs (164 atoms): 2,912 to 4,964 s each on 4 vCPUs (AMD EPYC, Intel Xeon).", "r²SCAN relaxation in our DFT code, 128 runs (164 atoms): 131 to 1,145 s each on 16 vCPUs (AMD EPYC, Intel Xeon).", "HSE06 single point in our DFT code, 4 runs (164 atoms): 548 to 1,209 s each on 16 vCPUs (AMD EPYC, Intel Xeon)."]}